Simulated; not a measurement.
{"material": "amorphous Sc₀.₆La₀.₄O₁.₅ on monolayer MoS₂", "family": "amorphous insulators on monolayer channels", "design": {"channel": "MoS2", "host": "Sc", "guest": "La", "share": 0.4, "nitrogen": 0}, "what": "one periodic stack of amorphous Sc₀.₆La₀.₄O₁.₅ and monolayer MoS₂, with two interfaces", "formula": "La18Mo12Sc26H8O70S24", "method": "A stack is periodic, with one perfect trigonal prismatic sheet of 12 formula units between the two faces of a film of the insulator. The film was melted and quenched alone by the learned potential PET-MAD, with every mass set to 25 u, and four hydrogens on each face, which extra anions balance (two H₂O in an oxide). Restraints kept it within 21 Å, the anions apart, and each hydrogen on an anion near its face. That potential, with D3's dispersion, laid the sheet on the film and set the stack's height. Then r²SCAN+rVV10 relaxed its atoms for up to about eight steps at Γ, and r²SCAN at one other k-point lined up the sheet and the film's middle by the potentials at their atoms. The insulator's edges are medians over 6 cells of the glass alone, which PET-MAD quenched and r²SCAN relaxed. They are from PBE0 with 1/ε∞ of exact exchange, in one snapshot of PET-MAD's zero-point and 300 K vibrations. The sheet is cut from the 2H crystal, as r²SCAN+rVV10 relaxes that. Its edges are the free sheet's in HSE06, each moved as spin–orbit coupling moves r²SCAN's. The code is our DFT code, but for the crystal, the spin–orbit shifts and the glass's ε∞, which are VASP's.", "check_against_measurements": {"summary": "This method failed its check, against 20 barriers for holes by photoemission on MoS₂ and WS₂ of one or more layers. A change of insulator was 1.31 eV off (root mean square), where 0.5 was allowed and predicting no change gives 1.28. The values were 1.0 eV off, and the worst, one each of TiO₂ and ZnO, 2.5 eV. Three changes of channel on silica were 0.95 eV off, against 0.57. Six conduction edges by internal photoemission were from 0.4 eV too low to 1.4 eV too high. These figures are from before hydrogen was tethered to the anions in the melt. The channel's gap, which the barrier for electrons subtracts, is unchecked, as are the density, the permittivity and the bonds.", "properties": {}}, "caveats": ["The barriers rest on the dipoles of the film's faces, which the potential and the assumed amount of hydrogen set, and the standard errors leave that out. The potential feels no long-range field, and nothing keeps a film unpolarised. So a stack's barriers are for the film's middle, between faces whose own can differ by 2 eV. An insulator that is grown on a sheet may meet it quite differently, and its screening of the sheet's gap isn't included.", "A stack has a gap if r²SCAN gives it over 0.3 eV at its one k-point. The others are averaged in, and the mean is unsound if they are the majority.", "By our own rule, a cell is partly crystallised if its cations' strongest Bragg peak is over half a perfect crystal's. Glassy ones have 0.15 to 0.4 of it, and some lie between.", "The hybrid's gaps of these glasses can miss those of real films by about 2 eV either way. Silica's is 9.9 eV against a measured 8.9 (Afanas'ev and Stesmans, 2000).", "The quick quench leaves defects in some films, such as molecules of water, or silicon with under four anions."], "this_stack": {"electron_barrier_ev": 3.501, "hole_barrier_ev": 0.033, "r2scan_gap_at_one_k_point_ev": 1.061}, "mean_of_all_stacks": {"electron_barrier_ev": 3.569, "hole_barrier_ev": -0.037, "percent_with_a_gap": 100.0}, "partly_crystallised": false, "strongest_bragg_peak_of_the_cations": 0.26, "closest_pair_across_without_hydrogen": {"atoms": "S–O", "angstrom": 2.92}, "hydrogens_on_no_anion": 0, "oxygens_with_two_or_more_hydrogens": 0, "quench_ps": 14.1, "structure_from_learned_potential": {"lattice_angstrom": [[11.0, 0.0, 0.0], [-5.5, 9.526, 0.0], [0.0, 0.0, 24.446]], "sites_fractional": [["Mo", 0.1501, 0.6555, 0.0637], ["S", 0.821, 0.3259, 0.0013], ["S", 0.8188, 0.3236, 0.1264], ["Mo", 0.3173, 0.9895, 0.063], ["S", 0.9846, 0.6566, 0.9997], ["S", 0.9855, 0.6586, 0.1271], ["Mo", 0.1504, 0.1572, 0.0626], ["S", 0.8184, 0.8225, 0.0], ["S", 0.8178, 0.8243, 0.1267], ["Mo", 0.3178, 0.489, 0.0628], ["S", 0.9845, 0.1572, 0.9992], ["S", 0.9848, 0.1564, 0.1268], ["Mo", 0.4828, 0.8222, 0.0628], ["S", 0.1509, 0.4899, 0.9997], ["S", 0.153, 0.4894, 0.1268], ["Mo", 0.4817, 0.3212, 0.0622], ["S", 0.1512, 0.99, 0.9994], ["S", 0.1512, 0.9914, 0.1263], ["Mo", 0.6504, 0.6571, 0.063], ["S", 0.3163, 0.3224, 0.9985], ["S", 0.3168, 0.3222, 0.1264], ["Mo", 0.8188, 0.9907, 0.0627], ["S", 0.4841, 0.6569, 0.9992], ["S", 0.4835, 0.6568, 0.1267], ["Mo", 0.6506, 0.1571, 0.0628], ["S", 0.3152, 0.8209, 0.9999], ["S", 0.3175, 0.8233, 0.1272], ["Mo", 0.8187, 0.4912, 0.0637], ["S", 0.483, 0.1554, 0.999], ["S", 0.483, 0.1562, 0.1261], ["Mo", 0.9847, 0.8232, 0.0631], ["S", 0.6514, 0.4899, 0.9995], ["S", 0.6468, 0.4882, 0.1253], ["Mo", 0.9859, 0.3226, 0.0636], ["S", 0.65, 0.9903, 0.9993], ["S", 0.6501, 0.9893, 0.1252], ["La", 0.8471, 0.6627, 0.4767], ["O", 0.4022, 0.2065, 0.4302], ["La", 0.1913, 0.499, 0.6344], ["La", 0.5453, 0.1606, 0.4944], ["O", 0.0406, 0.0402, 0.7329], ["O", 0.7425, 0.1904, 0.4351], ["La", 0.2749, 0.7717, 0.506], ["O", 0.0647, 0.3136, 0.7003], ["O", 0.8509, 0.0582, 0.6447], ["O", 0.02, 0.6268, 0.516], ["Sc", 0.7914, 0.3695, 0.3945], ["O", 0.4664, 0.735, 0.4575], ["Sc", 0.9885, 0.6468, 0.596], ["Sc", 0.3546, 0.8722, 0.3713], ["O", 0.004, 0.4124, 0.4241], ["Sc", 0.515, 0.4179, 0.4354], ["O", 0.1052, 0.2495, 0.5811], ["O", 0.8453, 0.2746, 0.3298], ["Sc", 0.1784, 0.0902, 0.4349], ["O", 0.3605, 0.9713, 0.6945], ["Sc", 0.1179, 0.5716, 0.3724], ["O", 0.0033, 0.8877, 0.4376], ["O", 0.1791, 0.7419, 0.4185], ["Sc", 0.3236, 0.2822, 0.5661], ["O", 0.9257, 0.5758, 0.3603], ["Sc", 0.0593, 0.8136, 0.3724], ["O", 0.6251, 0.6336, 0.7047], ["O", 0.404, 0.4094, 0.5013], ["O", 0.6863, 0.2337, 0.8876], ["O", 0.0214, 0.9603, 0.6125], ["O", 0.7603, 0.9113, 0.5444], ["Sc", 0.968, 0.3124, 0.2643], ["Sc", 0.8083, 0.3519, 0.8237], ["O", 0.0226, 0.5108, 0.2376], ["Sc", 0.2243, 0.2199, 0.7604], ["Sc", 0.3908, 0.8568, 0.6427], ["O", 0.2388, 0.9909, 0.3729], ["La", 0.8408, 0.9276, 0.2922], ["La", 0.8945, 0.9361, 0.8148], ["O", 0.9653, 0.8221, 0.3055], ["O", 0.8151, 0.0063, 0.3739], ["O", 0.4787, 0.0345, 0.3189], ["O", 0.3354, 0.4304, 0.7554], ["La", 0.5999, 0.0015, 0.8521], ["O", 0.9567, 0.4548, 0.6068], ["O", 0.4019, 0.4775, 0.6141], ["Sc", 0.4467, 0.4319, 0.689], ["O", 0.6384, 0.3161, 0.2366], ["O", 0.6403, 0.1441, 0.6606], ["O", 0.593, 0.3698, 0.6998], ["O", 0.9566, 0.1484, 0.4757], ["O", 0.6319, 0.7171, 0.316], ["O", 0.6715, 0.9123, 0.7679], ["O", 0.1314, 0.1555, 0.8399], ["O", 0.7973, 0.6276, 0.2345], ["Sc", 0.5061, 0.6572, 0.381], ["O", 0.8884, 0.4572, 0.7454], ["La", 0.5656, 0.4896, 0.2772], ["O", 0.3366, 0.1305, 0.7789], ["O", 0.5768, 0.8393, 0.6473], ["O", 0.9048, 0.6708, 0.6684], ["O", 0.3581, 0.6948, 0.3491], ["O", 0.9972, 0.5157, 0.849], ["O", 0.9253, 0.2565, 0.8059], ["O", 0.6311, 0.6332, 0.4437], ["O", 0.1655, 0.7364, 0.3084], ["O", 0.1946, 0.1057, 0.5166], ["O", 0.2508, 0.5655, 0.542], ["Sc", 0.0653, 0.142, 0.6571], ["O", 0.7465, 0.2055, 0.552], ["Sc", 0.4955, 0.159, 0.726], ["O", 0.6959, 0.4148, 0.4578], ["O", 0.1418, 0.2134, 0.3858], ["Sc", 0.0017, 0.0591, 0.5406], ["La", 0.1202, 0.8694, 0.7113], ["Sc", 0.6573, 0.1892, 0.2911], ["O", 0.3301, 0.6782, 0.7002], ["La", 0.1113, 0.4787, 0.777], ["La", 0.8129, 0.1591, 0.7231], ["Sc", 0.5362, 0.7505, 0.7209], ["O", 0.3557, 0.4789, 0.2555], ["O", 0.62, 0.3217, 0.3444], ["La", 0.4961, 0.6296, 0.532], ["La", 0.9872, 0.3662, 0.5181], ["O", 0.4557, 0.9635, 0.4405], ["Sc", 0.7754, 0.5601, 0.7325], ["O", 0.1926, 0.7488, 0.6155], ["O", 0.7287, 0.8936, 0.884], ["O", 0.1565, 0.7971, 0.7943], ["Sc", 0.9654, 0.638, 0.2774], ["O", 0.3479, 0.2289, 0.2846], ["Sc", 0.9735, 0.6828, 0.8325], ["Sc", 0.9565, 0.2093, 0.3942], ["O", 0.7685, 0.1227, 0.2409], ["La", 0.7003, 0.3511, 0.6156], ["La", 0.6926, 0.9633, 0.4546], ["La", 0.7894, 0.8002, 0.6314], ["La", 0.2771, 0.631, 0.2555], ["La", 0.2483, 0.9948, 0.8613], ["O", 0.4783, 0.9347, 0.5643], ["O", 0.4916, 0.2579, 0.5714], ["Sc", 0.2266, 0.3202, 0.3136], ["O", 0.6361, 0.1709, 0.7796], ["O", 0.4339, 0.4499, 0.3643], ["O", 0.2797, 0.2288, 0.6749], ["O", 0.7382, 0.5029, 0.8211], ["Sc", 0.4147, 0.164, 0.3507], ["Sc", 0.6847, 0.0289, 0.5976], ["O", 0.0054, 0.8487, 0.8741], ["O", 0.8925, 0.7487, 0.7707], ["O", 0.789, 0.6345, 0.5675], ["O", 0.3945, 0.9276, 0.8821], ["O", 0.134, 0.439, 0.3185], ["O", 0.0433, 0.1846, 0.2762], ["H", 0.7389, 0.094, 0.2036], ["H", 0.3122, 0.1708, 0.2526], ["H", 0.7842, 0.5776, 0.2006], ["H", 0.6529, 0.3072, 0.1984], ["H", 0.6614, 0.4951, 0.8424], ["H", 0.7449, 0.8668, 0.9196], ["H", 0.716, 0.2617, 0.9248], ["H", 0.1047, 0.2082, 0.8635]]}, "structure_after_r2scan": {"lattice_angstrom": [[11.0, 0.0, 0.0], [-5.5, 9.526, 0.0], [0.0, 0.0, 24.446]], "sites_fractional": [["Mo", 0.1521, 0.6466, 0.0627], ["S", 0.8237, 0.3179, 0.0015], ["S", 0.8205, 0.3154, 0.1267], ["Mo", 0.3191, 0.9797, 0.0616], ["S", 0.986, 0.6472, 0.9983], ["S", 0.9878, 0.6502, 0.1266], ["Mo", 0.1528, 0.1475, 0.0617], ["S", 0.8205, 0.8143, 0.9985], ["S", 0.8196, 0.8151, 0.1259], ["Mo", 0.3204, 0.4807, 0.0616], ["S", 0.9862, 0.1488, 0.998], ["S", 0.9866, 0.1455, 0.1264], ["Mo", 0.4845, 0.8134, 0.0614], ["S", 0.1523, 0.4801, 0.9985], ["S", 0.1565, 0.4813, 0.1265], ["Mo", 0.4847, 0.3127, 0.0611], ["S", 0.1533, 0.9807, 0.9977], ["S", 0.1533, 0.9813, 0.1258], ["Mo", 0.6526, 0.6485, 0.0617], ["S", 0.3188, 0.3136, 0.9972], ["S", 0.3193, 0.3134, 0.1256], ["Mo", 0.8196, 0.9815, 0.0616], ["S", 0.4862, 0.6479, 0.9973], ["S", 0.4859, 0.6481, 0.1257], ["Mo", 0.6519, 0.1484, 0.0624], ["S", 0.3169, 0.8116, 0.9979], ["S", 0.3194, 0.8136, 0.1263], ["Mo", 0.8202, 0.4835, 0.0633], ["S", 0.4854, 0.1462, 0.9974], ["S", 0.4831, 0.1459, 0.1254], ["Mo", 0.9867, 0.8143, 0.0619], ["S", 0.6538, 0.4813, 0.998], ["S", 0.6478, 0.4801, 0.1248], ["Mo", 0.9884, 0.3143, 0.0635], ["S", 0.6515, 0.983, 0.9982], ["S", 0.6511, 0.9795, 0.1249], ["La", 0.8427, 0.6707, 0.4778], ["O", 0.3997, 0.2137, 0.4287], ["La", 0.1896, 0.5024, 0.6335], ["La", 0.5455, 0.1737, 0.495], ["O", 0.035, 0.0464, 0.7338], ["O", 0.7452, 0.2006, 0.4358], ["La", 0.2713, 0.7788, 0.5076], ["O", 0.063, 0.3177, 0.7013], ["O", 0.8491, 0.0619, 0.6448], ["O", 0.0156, 0.6322, 0.5157], ["Sc", 0.7945, 0.3769, 0.3937], ["O", 0.4645, 0.7454, 0.4543], ["Sc", 0.9857, 0.6517, 0.5962], ["Sc", 0.3602, 0.874, 0.3742], ["O", 0.0063, 0.4152, 0.4231], ["Sc", 0.5129, 0.4249, 0.4346], ["O", 0.105, 0.2546, 0.5818], ["O", 0.8488, 0.2775, 0.3298], ["Sc", 0.1776, 0.0918, 0.434], ["O", 0.3549, 0.9753, 0.6943], ["Sc", 0.1231, 0.5735, 0.3724], ["O", 0.0043, 0.8893, 0.4346], ["O", 0.1811, 0.744, 0.4175], ["Sc", 0.3231, 0.2881, 0.5663], ["O", 0.9315, 0.5783, 0.3585], ["Sc", 0.0624, 0.8141, 0.3709], ["O", 0.6236, 0.6364, 0.7059], ["O", 0.4067, 0.4153, 0.5017], ["O", 0.694, 0.2366, 0.8904], ["O", 0.0221, 0.9654, 0.6144], ["O", 0.7586, 0.9119, 0.5452], ["Sc", 0.9721, 0.3162, 0.2644], ["Sc", 0.8075, 0.3542, 0.8237], ["O", 0.0258, 0.5104, 0.2336], ["Sc", 0.2204, 0.227, 0.7607], ["Sc", 0.3877, 0.8581, 0.6446], ["O", 0.2415, 0.9909, 0.3722], ["La", 0.8473, 0.9368, 0.2958], ["La", 0.8915, 0.9405, 0.8149], ["O", 0.9662, 0.8194, 0.3021], ["O", 0.8064, 0.0068, 0.3762], ["O", 0.4859, 0.0346, 0.3212], ["O", 0.3349, 0.4384, 0.7558], ["La", 0.5973, 0.0041, 0.8536], ["O", 0.9548, 0.4598, 0.6065], ["O", 0.4008, 0.4827, 0.6138], ["Sc", 0.4446, 0.4354, 0.6891], ["O", 0.6328, 0.3041, 0.2332], ["O", 0.6358, 0.1438, 0.6623], ["O", 0.5896, 0.372, 0.7013], ["O", 0.9536, 0.1507, 0.477], ["O", 0.6353, 0.719, 0.3121], ["O", 0.6669, 0.9115, 0.771], ["O", 0.1291, 0.1599, 0.8409], ["O", 0.7977, 0.6046, 0.2299], ["Sc", 0.5125, 0.6665, 0.3795], ["O", 0.8831, 0.4568, 0.746], ["La", 0.5681, 0.4894, 0.2776], ["O", 0.3321, 0.1353, 0.7784], ["O", 0.5754, 0.8429, 0.6509], ["O", 0.9014, 0.672, 0.6693], ["O", 0.3587, 0.6952, 0.3481], ["O", 0.9952, 0.5187, 0.8498], ["O", 0.9249, 0.2573, 0.8076], ["O", 0.6287, 0.6404, 0.4426], ["O", 0.1691, 0.7379, 0.3065], ["O", 0.1925, 0.1099, 0.5161], ["O", 0.2479, 0.5702, 0.5409], ["Sc", 0.0626, 0.1478, 0.6576], ["O", 0.7424, 0.2067, 0.5528], ["Sc", 0.4926, 0.1614, 0.7268], ["O", 0.6954, 0.4233, 0.4553], ["O", 0.1356, 0.2114, 0.3842], ["Sc", 0.0014, 0.0645, 0.5419], ["La", 0.1149, 0.8772, 0.7099], ["Sc", 0.6602, 0.1897, 0.2921], ["O", 0.3252, 0.6808, 0.7016], ["La", 0.111, 0.4865, 0.776], ["La", 0.8102, 0.1588, 0.7245], ["Sc", 0.5304, 0.7487, 0.7233], ["O", 0.3587, 0.4777, 0.2526], ["O", 0.6227, 0.3245, 0.3423], ["La", 0.492, 0.6369, 0.5312], ["La", 0.9812, 0.3711, 0.518], ["O", 0.4517, 0.975, 0.4432], ["Sc", 0.7721, 0.564, 0.7332], ["O", 0.1902, 0.7525, 0.6154], ["O", 0.7316, 0.9057, 0.8883], ["O", 0.1534, 0.8014, 0.7951], ["Sc", 0.971, 0.6406, 0.2765], ["O", 0.35, 0.2295, 0.2863], ["Sc", 0.9692, 0.6851, 0.8329], ["Sc", 0.952, 0.2105, 0.3969], ["O", 0.7711, 0.1209, 0.2415], ["La", 0.6995, 0.3546, 0.6181], ["La", 0.6878, 0.971, 0.4593], ["La", 0.7856, 0.8037, 0.6324], ["La", 0.2829, 0.6338, 0.2559], ["La", 0.2423, 0.9954, 0.8579], ["O", 0.4772, 0.9301, 0.5655], ["O", 0.4895, 0.2624, 0.5737], ["Sc", 0.2284, 0.3216, 0.3135], ["O", 0.6316, 0.1715, 0.7821], ["O", 0.4342, 0.458, 0.3632], ["O", 0.2762, 0.2344, 0.6763], ["O", 0.7377, 0.5064, 0.8221], ["Sc", 0.418, 0.163, 0.3517], ["Sc", 0.6802, 0.0317, 0.5995], ["O", 0.0, 0.8492, 0.876], ["O", 0.8905, 0.7539, 0.7713], ["O", 0.786, 0.6383, 0.5686], ["O", 0.3952, 0.9403, 0.8895], ["O", 0.1374, 0.4422, 0.3164], ["O", 0.0487, 0.1882, 0.2728], ["H", 0.738, 0.0877, 0.2049], ["H", 0.3084, 0.1696, 0.2551], ["H", 0.7832, 0.5252, 0.2081], ["H", 0.6603, 0.2954, 0.1968], ["H", 0.6598, 0.4996, 0.8424], ["H", 0.756, 0.869, 0.9195], ["H", 0.7489, 0.2707, 0.9233], ["H", 0.089, 0.2123, 0.8568]]}, "definitions": "The barrier for holes is the channel's valence edge less the insulator's, and that for electrons is the insulator's conduction edge less the channel's. By our own rule, the glass's valence edge passes over one filled level for every 20 anions, which in oxides usually puts it 0.2 to 0.7 eV under the highest, and with nitrogen can put it further. Its conduction edge passes over up to as many empty levels that are spread over fewer than ten atoms.", "run_times": ["r²SCAN and HSE06 on the channel in our DFT code, 2 runs (3 to 12 atoms): 8 to 30 s each on 16 vCPUs (AMD EPYC, Intel Xeon).", "melt, quench and vibrations of the glass with PET-MAD, 6 runs (100 atoms): 1,692 to 2,012 s each on 4 vCPUs (AMD EPYC).", "r²SCAN relaxation of the glass in our DFT code, 6 runs (100 atoms): 200 to 399 s each on 16 vCPUs (AMD EPYC, Intel Xeon).", "levels of the glass in our DFT code, once with HSE06 and twice with dielectric-dependent PBE0, 6 runs (100 atoms): 235 to 506 s each on 16 vCPUs (AMD EPYC, Intel Xeon).", "melt and quench of the film with PET-MAD, 16 runs (122 atoms): 839 to 2,504 s each on 4 vCPUs (AMD EPYC, Intel Xeon).", "relaxation of the sheet on the film with PET-MAD and D3, 16 runs (158 atoms): 248 to 758 s each on 4 vCPUs (AMD EPYC, Intel Xeon).", "r²SCAN+rVV10 relaxation of the stack in our DFT code, 15 runs (158 atoms): 78 to 184 s each on 16 vCPUs (AMD EPYC, Intel Xeon).", "r²SCAN+rVV10 relaxation of the stack in our DFT code, with no result as it stopped with an error, 2 runs: 358 to 585 s each on 16 vCPUs (AMD EPYC)."]}